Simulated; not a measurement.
{"formula": "Nb5O12F", "space_group": "Pmma", "property": "elastic stiffness", "method": {"name": "r²SCAN, from the stresses under small strains with the atoms relaxed, at 0 K", "program": "dft", "known_error": "In our tests of r²SCAN on semiconductors and insulators without moments, the bulk modulus was typically 6% from the measured one (167 crystals), and the shear modulus 4%, mostly too high (57)."}, "notes": ["The remaining notes are on the crystal's structure and ground state.", "The gap in r²SCAN is typically 20 to 30% too narrow, by our tests."], "caution": "Some of these results are doubtful; see the notes after them.", "structure": {"cell": {"a": 17.784, "b": 3.804, "c": 6.438}, "sites": [["Nb", "2e", 0.25, 0, 0.242], ["Nb", "4i", 0.0642, 0, 0.3102], ["Nb", "4i", 0.1433, 0, 0.7847], ["O", "2e", 0.25, 0, 0.8111], ["O", "2f", 0.25, 0.5, 0.1934], ["O", "4i", 0.0483, 0, 0.6191], ["O", "4i", 0.1459, 0, 0.0933], ["O", "4i", 0.1714, 0, 0.4632], ["O", "4j", 0.0583, 0.5, 0.2809], ["O", "4j", 0.1293, 0.5, 0.8003], ["F", "2a", 0, 0, 0]], "relaxed_in": "r²SCAN", "starting_structure": "a calculated one from the Materials Project"}, "values": {"bulk_modulus_GPa": null, "shear_modulus_GPa": null, "young_modulus_GPa": null, "poisson_ratio": null, "elastically_stable": null, "elastic_constants_GPa": null, "density_g_per_cm3": 5.15}, "measured": ["Measured on Nb5O12F (orthorhombic): density 5.09 g/cm³ (calculated from X-ray cell)."], "ground_state": {"method": "r²SCAN", "program": "dft", "energy_above_hull_meV_per_atom": 24, "magnetic_order": "none"}, "notes_on_the_results": {"notes": ["Two cells with opposite strains lie on average 1.53 meV per atom lower than they would if their stress were linear in the strain, so the stresses give no reliable elastic constants. That happens where the structure is a shallow saddle at 0 K, so that a small strain of either sign tips its atoms off their places.", "A linear fit to the stresses all the same gives, in GPa, C₁₁ = 382, C₁₂ = 59.2, C₁₃ = 222, C₂₂ = 496, C₂₃ = 85.1, C₃₃ = 251, C₄₄ = 37.4, C₅₅ = 70.4, C₆₆ = 50.7 (atoms relaxed under strains of about 1%, x along a and y in the plane of a and b). Hill's mean of those gives a bulk modulus of 203 GPa and a shear modulus of 69.2 GPa. These numbers may be far off, and don't count as results."]}, "run_times": {"this_property": ["r²SCAN relaxation in a fixed cell for the elastic constants, 7 runs (36 atoms, 48 k-points): from 10 s (1 step) to 74 s (8 steps) on 16 vCPUs, summing to 4.4 min."]}}